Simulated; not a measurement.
{"material": "amorphous SiO₂/largely crystalline HfO₂ with an oxide layer of 75% Ac and 25% Ga", "family": "dipole layers between amorphous silica and largely crystalline hafnia", "design": {"dopant": "Ac", "codopant": "Ga", "share": 25}, "added_cations_1e14_per_cm2": {"Ac": 5.44, "Ga": 1.81}, "method": "Learned potentials made this structure. NEP89 quenched the two films, and PET-MAD relaxed them, and then, with every mass set to 25 u, melted the middle of the stack at 5000 K, held it at 3200 K for 4.5 ps, cooled it to 1400 K in 9 ps and then to 100 K, and relaxed it. r²SCAN at 500 eV (PAW, Γ point, dipole correction) then relaxed it for up to 12 steps, towards 0.12 eV/Å. Atoms tagged 0 stayed where the potentials put them, and those tagged 2 moved as one body. The undoped stacks' and crystalline oxides' values were calculated beforehand in the DFT code, with the same PAW files. A threshold shift is the vacuum step of a blank, which is the same stack with a layer of HfO₂, less this stack's.", "check_against_measurements": "This method missed its check: for six elements, differences between mean shifts were 0.32 V off, where 0.25 was allowed and predicting no change gives 0.44. That supports a large change's direction, and not its size. The other quantities are unchecked. No measured shift was compared for Ac. No measured shift was compared for Ga.", "limits": "There is no silicon channel, gate metal or fixed charge, and the layer was put at the interface by hand. The potentials have no explicit long-range electrostatics. PET-MAD's energies favour large dipoles more than r²SCAN's do, so it probably exaggerates differences between layers. The slab's free faces can set its gap. The melt's height is fixed by an assumed volume for each oxide, which the added thickness mostly repeats.", "note": "This is one small glass. Its step scatters from glass to glass by 0.6 to 1.2 V, depending on the layer, so only the mean of many is a prediction. A state's shares are as the DFT code divides it among the atoms, and another division would give other shares.", "zero_of_the_shifts": "The blank only adds HfO₂ to HfO₂, which should shift nothing, yet its vacuum step lies 0.26 ± 0.05 V from that of the stack with no layer, for an unknown cause. So the zero of these shifts is unsure by about that much, and those from the blank were mostly more negative than the measured ones.", "threshold_shift_of_all_cells_V": {"mean": -0.491, "standard_error": 0.072, "cells": 126, "mean_from_the_stack_with_no_layer": -0.238}, "r2SCAN": {"vacuum_step_hafnia_less_silica_eV": -2.006, "slab_gap_eV": 3.874, "highest_filled_state_shares": {"Si": 0.04, "O": 0.94, "Hf": 0.0, "Ac": 0.02, "Ga": 0.0}, "lowest_empty_state_shares": {"Si": 0.0, "O": 0.39, "Hf": 0.61, "Ac": 0.0, "Ga": 0.0}, "threshold_shift_V": 0.463, "largest_force_left_eV_per_angstrom": 0.108, "dopants": {"Ac": {"effective_coordination_number": 5.47, "oxygen_bond_angstrom": 2.523, "share_of_its_oxygens_on_Si": 0.46, "share_of_its_oxygens_on_Hf": 0.54}, "Ga": {"effective_coordination_number": 4.4, "oxygen_bond_angstrom": 1.902, "share_of_its_oxygens_on_Si": 0.0, "share_of_its_oxygens_on_Hf": 0.78}}, "Si_O_Si_bridges": 43, "oxygens_on_one_Si": 10, "O_O_bonds": 0}, "structure_from_the_learned_potentials": {"cell_angstrom": [10.5, 10.5, 30.0], "elements": "Si O Si Si Si O O O O Si O O Si O O O O O Si O O Si O O Si Si O Si O Si O O O O Si O O Si O Si O O O Si Si O Si Si Si O Si O O O Si O O O O O O O O Si O O O O O Si O O Hf O Hf O O O O O O Hf O O O Hf Hf O Hf O O Hf Hf Hf O O Hf O Hf O O Hf Hf Hf O Hf O O O Hf O O Hf Hf Hf O O O O O O Hf O O Hf O O O O O O O O O O Hf O O Hf Hf O O O O O Ac O O O Ac Ac Ac O O O O Ga Ac O Ac Ga O O O", "tags": "00001001110001000001110011011001110110111000011011000011100110111100100022121212221221212222211121112112212222112212212112211122222111111211111111111111111111111111", "positions_angstrom": [[8.664, 9.329, 6.487], [10.185, 8.838, 6.426], [7.684, 6.596, 6.34], [7.259, 2.282, 8.766], [8.993, 8.166, 11.476], [2.057, 10.131, 6.408], [5.978, 1.662, 7.973], [3.064, 5.638, 12.251], [4.411, 7.78, 12.22], [2.756, 2.373, 9.361], [9.453, 3.037, 5.494], [3.985, 9.291, 7.884], [4.941, 5.082, 6.514], [10.43, 8.114, 10.699], [10.035, 4.465, 7.743], [1.264, 8.725, 8.472], [8.048, 9.364, 8.007], [1.68, 3.224, 8.54], [7.469, 8.053, 8.807], [1.262, 9.41, 14.906], [3.668, 7.256, 9.856], [0.481, 0.146, 14.19], [6.226, 5.941, 5.997], [8.746, 0.332, 5.877], [5.232, 4.389, 9.457], [4.07, 6.469, 11.255], [8.416, 2.32, 7.651], [8.331, 2.292, 11.485], [4.107, 3.214, 9.73], [5.539, 1.998, 6.427], [4.389, 0.881, 6.156], [1.232, 5.386, 14.136], [2.289, 9.12, 11.055], [7.768, 1.58, 10.132], [3.386, 0.126, 7.198], [2.118, 1.957, 10.838], [0.486, 4.934, 10.173], [2.026, 5.938, 6.361], [8.02, 3.8, 11.792], [3.801, 9.255, 11.674], [6.698, 3.736, 9.271], [6.88, 1.986, 5.504], [7.811, 8.13, 5.739], [4.512, 8.522, 9.185], [0.859, 4.606, 8.657], [9.988, 2.176, 11.498], [0.75, 1.173, 11.258], [1.22, 8.806, 6.851], [2.847, 5.288, 13.865], [5.173, 5.376, 10.767], [9.922, 4.499, 6.114], [8.8, 5.603, 5.718], [1.813, 5.718, 7.962], [5.887, 7.891, 8.666], [8.098, 10.452, 13.326], [3.432, 3.813, 14.248], [3.966, 10.274, 12.863], [4.932, 5.23, 8.117], [3.539, 5.602, 5.895], [0.413, 0.114, 10.094], [0.964, 0.447, 12.691], [0.9, 5.006, 5.597], [4.73, 9.61, 10.379], [1.018, 9.097, 10.024], [7.856, 7.938, 10.349], [8.703, 9.651, 12.07], [4.967, 3.49, 6.203], [1.839, 7.519, 6.108], [9.37, 0.082, 14.35], [8.409, 1.913, 6.08], [7.998, 6.759, 7.955], [3.024, 1.074, 8.441], [6.27, 5.293, 22.981], [7.382, 3.543, 22.69], [4.964, 10.482, 20.398], [10.103, 0.04, 22.493], [8.653, 7.046, 18.52], [7.712, 1.794, 24.504], [8.69, 5.511, 20.601], [4.903, 1.79, 24.456], [10.102, 3.536, 22.488], [3.606, 0.04, 24.079], [0.458, 3.483, 18.874], [2.133, 0.039, 22.687], [7.383, 0.045, 22.691], [1.782, 5.338, 19.059], [1.018, 1.79, 22.97], [6.108, 1.76, 20.851], [1.02, 8.79, 22.972], [2.461, 8.791, 24.502], [2.461, 1.793, 24.495], [8.858, 3.54, 24.077], [1.02, 5.289, 22.97], [9.625, 3.629, 20.446], [0.844, 7.224, 18.75], [6.143, 0.025, 18.775], [6.271, 8.794, 22.979], [5.606, 2.879, 18.523], [9.858, 7.179, 20.322], [5.77, 5.22, 20.557], [4.854, 0.043, 22.496], [4.77, 7.216, 20.35], [1.956, 1.974, 19.313], [8.857, 0.042, 24.079], [7.714, 5.291, 24.506], [7.477, 1.738, 18.725], [10.155, 1.791, 24.449], [4.904, 5.292, 24.455], [2.132, 7.04, 22.688], [6.267, 1.793, 22.98], [1.717, 5.055, 17.051], [5.933, 3.035, 15.254], [3.606, 7.039, 24.08], [3.604, 3.54, 24.079], [9.93, 0.017, 20.269], [10.1, 7.039, 22.489], [4.904, 8.79, 24.452], [3.416, 6.39, 19.183], [2.461, 5.29, 24.501], [8.075, 3.706, 19.101], [6.075, 7.274, 18.875], [8.86, 7.04, 24.08], [7.714, 8.796, 24.506], [0.721, 1.803, 20.88], [4.861, 3.293, 20.316], [3.105, 3.786, 19.373], [4.853, 7.04, 22.496], [10.156, 5.288, 24.445], [4.853, 3.54, 22.497], [2.133, 3.542, 22.684], [10.156, 8.785, 24.448], [8.244, 2.311, 16.937], [0.801, 8.806, 20.79], [6.008, 8.809, 20.919], [3.588, 1.498, 20.325], [7.465, 8.876, 18.483], [0.736, 5.312, 20.797], [7.382, 7.044, 22.696], [2.411, 0.184, 16.358], [7.302, 5.591, 18.94], [1.125, 0.093, 18.865], [8.747, 0.026, 18.506], [6.94, 8.712, 16.639], [2.526, 8.878, 17.257], [3.598, 8.972, 19.984], [4.959, 1.823, 13.539], [1.045, 1.317, 15.177], [4.129, 0.29, 15.504], [8.989, 7.059, 12.609], [1.203, 7.142, 15.989], [4.308, 4.06, 16.735], [5.269, 8.608, 15.148], [8.774, 1.728, 20.378], [6.72, 9.98, 13.958], [7.68, 1.435, 12.739], [6.633, 5.058, 17.08], [7.475, 3.757, 15.982], [0.046, 3.188, 16.357], [8.986, 4.366, 15.133], [10.008, 4.997, 12.271], [1.933, 8.816, 19.156], [2.494, 1.958, 17.32], [3.473, 6.404, 14.934], [8.747, 8.841, 20.403]]}, "structure_after_r2SCAN": {"cell_angstrom": [10.5, 10.5, 30.0], "elements": "Si O Si Si Si O O O O Si O O Si O O O O O Si O O Si O O Si Si O Si O Si O O O O Si O O Si O Si O O O Si Si O Si Si Si O Si O O O Si O O O O O O O O Si O O O O O Si O O Hf O Hf O O O O O O Hf O O O Hf Hf O Hf O O Hf Hf Hf O O Hf O Hf O O Hf Hf Hf O Hf O O O Hf O O Hf Hf Hf O O O O O O Hf O O Hf O O O O O O O O O O Hf O O Hf Hf O O O O O Ac O O O Ac Ac Ac O O O O Ga Ac O Ac Ga O O O", "tags": "00001001110001000001110011011001110110111000011011000011100110111100100022121212221221212222211121112112212222112212212112211122222111111211111111111111111111111111", "positions_angstrom": [[8.664, 9.329, 6.487], [10.185, 8.838, 6.426], [7.684, 6.596, 6.34], [7.259, 2.282, 8.766], [8.962, 8.325, 11.464], [2.057, 10.131, 6.408], [5.978, 1.662, 7.973], [3.008, 5.655, 12.109], [4.442, 7.753, 12.148], [2.776, 2.387, 9.343], [9.453, 3.037, 5.494], [3.985, 9.291, 7.884], [4.941, 5.082, 6.514], [10.391, 8.172, 10.682], [10.035, 4.465, 7.743], [1.264, 8.725, 8.472], [8.048, 9.364, 8.007], [1.68, 3.224, 8.54], [7.469, 8.053, 8.807], [1.344, 9.514, 14.809], [3.656, 7.248, 9.793], [0.494, 0.211, 14.116], [6.226, 5.941, 5.997], [8.746, 0.332, 5.877], [5.253, 4.39, 9.439], [4.068, 6.464, 11.178], [8.416, 2.32, 7.651], [8.41, 2.424, 11.415], [4.142, 3.207, 9.695], [5.539, 1.998, 6.427], [4.389, 0.881, 6.156], [1.315, 5.352, 14.084], [2.273, 9.08, 11.05], [7.762, 1.613, 10.143], [3.386, 0.126, 7.198], [2.178, 1.958, 10.816], [0.521, 4.966, 10.158], [2.026, 5.938, 6.361], [8.043, 3.93, 11.626], [3.784, 9.224, 11.661], [6.714, 3.751, 9.22], [6.88, 1.986, 5.504], [7.811, 8.13, 5.739], [4.512, 8.522, 9.185], [0.859, 4.606, 8.657], [10.054, 2.295, 11.353], [0.765, 1.233, 11.178], [1.22, 8.806, 6.851], [2.918, 5.311, 13.727], [5.201, 5.381, 10.741], [9.922, 4.499, 6.114], [8.8, 5.603, 5.718], [1.813, 5.718, 7.962], [5.887, 7.891, 8.666], [8.145, 10.594, 13.232], [3.549, 3.858, 14.091], [3.95, 10.18, 12.896], [4.932, 5.23, 8.117], [3.539, 5.602, 5.895], [0.452, 0.153, 10.026], [0.928, 0.496, 12.604], [0.9, 5.006, 5.597], [4.704, 9.62, 10.371], [1.008, 9.119, 10.013], [7.836, 7.973, 10.352], [8.689, 9.86, 11.903], [4.967, 3.49, 6.203], [1.839, 7.519, 6.108], [9.393, 0.06, 14.288], [8.409, 1.913, 6.08], [7.998, 6.759, 7.955], [3.024, 1.074, 8.441], [6.645, 5.434, 22.63], [7.756, 3.684, 22.34], [5.39, 10.626, 20.033], [10.478, 0.182, 22.142], [9.067, 7.177, 18.104], [8.087, 1.935, 24.154], [9.064, 5.665, 20.229], [5.278, 1.931, 24.106], [10.477, 3.677, 22.138], [3.98, 0.181, 23.729], [0.834, 3.656, 18.565], [2.508, 0.18, 22.337], [7.758, 0.186, 22.341], [2.172, 5.483, 18.778], [1.393, 1.931, 22.619], [6.507, 1.892, 20.527], [1.395, 8.931, 22.622], [2.836, 8.932, 24.152], [2.836, 1.934, 24.145], [9.233, 3.681, 23.727], [1.395, 5.43, 22.62], [9.994, 3.767, 20.09], [1.214, 7.352, 18.449], [6.582, 0.154, 18.422], [6.646, 8.935, 22.628], [6.013, 3.005, 18.194], [10.221, 7.323, 19.968], [6.174, 5.358, 20.209], [5.229, 0.184, 22.146], [5.206, 7.36, 20.008], [2.351, 2.168, 18.965], [9.232, 0.184, 23.729], [8.089, 5.432, 24.156], [7.882, 1.875, 18.312], [10.53, 1.932, 24.099], [5.279, 5.433, 24.105], [2.507, 7.181, 22.338], [6.642, 1.934, 22.63], [2.095, 5.234, 16.814], [6.162, 3.15, 14.961], [3.981, 7.18, 23.73], [3.978, 3.681, 23.729], [10.326, 0.149, 19.862], [10.476, 7.18, 22.138], [5.279, 8.931, 24.102], [3.786, 6.556, 18.938], [2.836, 5.431, 24.151], [8.481, 3.843, 18.736], [6.505, 7.433, 18.543], [9.235, 7.182, 23.73], [8.089, 8.938, 24.156], [1.114, 1.906, 20.526], [5.274, 3.418, 19.955], [3.5, 3.946, 19.092], [5.228, 7.182, 22.146], [10.531, 5.429, 24.095], [5.228, 3.682, 22.147], [2.508, 3.683, 22.334], [10.531, 8.927, 24.098], [8.576, 2.453, 16.546], [1.218, 8.971, 20.429], [6.406, 8.962, 20.597], [4.007, 1.625, 19.913], [7.863, 9.005, 18.005], [1.098, 5.457, 20.496], [7.757, 7.185, 22.346], [2.518, 0.323, 16.207], [7.691, 5.725, 18.547], [1.601, 0.232, 18.427], [9.204, 0.128, 18.09], [7.23, 8.809, 16.245], [2.895, 8.93, 16.935], [4.031, 9.119, 19.627], [5.11, 1.797, 13.37], [1.094, 1.405, 15.046], [4.236, 0.453, 15.378], [8.955, 7.339, 12.699], [1.326, 7.292, 15.794], [4.586, 4.217, 16.412], [5.261, 8.712, 14.933], [9.172, 1.844, 19.979], [6.698, 10.188, 13.75], [7.862, 1.638, 12.75], [7.017, 5.182, 16.733], [7.738, 3.843, 15.571], [0.426, 3.506, 15.96], [9.189, 4.467, 14.675], [9.946, 5.22, 12.237], [2.374, 8.914, 18.817], [2.751, 2.209, 16.985], [3.595, 6.469, 14.701], [9.153, 8.989, 20.053]]}, "run_times": ["melt and quench of 2 cells with the learned potential PET-MAD, 64 runs (164 atoms): 3,773 to 7,438 s each on 4 vCPUs (AMD EPYC).", "r²SCAN relaxation, 128 runs (164 atoms): 340 to 8,489 s each on 16 vCPUs (AMD EPYC, Intel Xeon).", "HSE06 single point, 4 runs (164 atoms): 819 to 1,460 s each on 16 vCPUs (AMD EPYC)."]}